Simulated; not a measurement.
{"formula": "Y3RuBr3", "space_group": "P2_1/m", "property": "orbital make-up of the electronic states", "method": {"name": "r²SCAN+rVV10, with Löwdin's projections of the states", "program": "our DFT code", "known_error": "In our tests on 61 crystals, our DFT code and VASP agreed within 0.05 eV on a centre and 1 point on a share nine times in ten, but another choice of orbitals often changes a share by 10 to 60% of itself, and typically moves a centre by 0.1 eV, or by 0.3 for an early metal's d and 0.7 for a metal's p."}, "notes": ["Our DFT code projects the states on free atoms' orbitals, made orthogonal by Löwdin's method, and our own script averages over energy, so counts and shares are approximate.", "A shell's centre is the mean energy of the middle 80% of its filled states, over all its element's atoms, and its marks are the means around their 10% and 90% points. Its count includes its share of the bonds, so a formally empty shell has one too.", "Energies are from the Fermi level, and states are counted down to −12 eV, or −17 for Y 4d and Br 4p. A shell may have gaps between its marks, so its centre is a mean and needn't be a level. Weight in a distant band can pull a mark far out, and the centre too.", "Densities of states are of both spins, and are converged to about 5%, except beside narrow peaks and in dips. Those at the Fermi level are averaged over about 0.1 eV, so beside a steep edge they take in its tail.", "The rest of the states lies in shells that aren't named, such as most elements' outer s, or in no orbital, as between the atoms. Most metals' empty p shells aren't projected on, so their neighbours' counts and shares take in part of that weight.", "The d shell of Y is wide enough to take in part of the neighbours' states, so its weight in the filled states and at the Fermi level can be too high.", "These states are calculated without spin–orbit coupling, which would split Br 4p."], "caution": "The crystal's structure or ground state is in some doubt; see the notes after the results.", "structure": {"cell": {"a": 8.308, "b": 4.052, "c": 11.71, "beta": 93.35}, "sites": [["Y", "2e", 0.1084, 0.25, 0.3334], ["Y", "2e", 0.1428, 0.25, 0.862], ["Y", "2e", 0.7248, 0.25, 0.8902], ["Ru", "2e", 0.056, 0.25, 0.0985], ["Br", "2e", 0.1366, 0.25, 0.6008], ["Br", "2e", 0.5683, 0.25, 0.133], ["Br", "2e", 0.6452, 0.25, 0.6326]], "relaxed_in": "r²SCAN+rVV10", "starting_structure": "a calculated one from the Alexandria database"}, "values": {"filled_shells": {"Y 4d": {"electrons_per_atom": 1.8, "centre_eV": -2.56, "lower_mark_eV": -6.0, "upper_mark_eV": -0.3}, "Ru 4d": {"electrons_per_atom": 7.4, "centre_eV": -2.1, "lower_mark_eV": -3.0, "upper_mark_eV": -1.4}, "Br 4p": {"electrons_per_atom": 5.4, "centre_eV": -5.61, "lower_mark_eV": -6.6, "upper_mark_eV": -4.7}}, "states_at_the_fermi_level_per_eV_per_atom": 0.28, "mean_states_per_eV_per_atom_in_ranges_from_the_fermi_level": {"−1.5 to 0 eV": 0.35, "−0.3 to 0 eV": 0.36, "0 to 0.3 eV": 0.31, "0 to 1.5 eV": 0.39}, "shares_at_the_fermi_level_percent": {"Y 4d": 68, "Ru 4d": 8, "Br 4p": 4, "the rest": 20}, "states_at_the_fermi_level_per_eV_per_atom_of_its_element": {"Y 4d": 0.44, "Ru 4d": 0.16, "Br 4p": 0.025}}, "ground_state": {"method": "r²SCAN+rVV10", "program": "our DFT code", "energy_above_hull_meV_per_atom": 7, "magnetic_order": "none"}, "notes_on_the_results": {"notes": ["Within 1.5 eV of the Fermi level the density of states, per eV and atom and averaged over about 0.1 eV, is highest (0.91) at the lower end of that range. Within 1.5 eV of the Fermi level it is lowest (0.062) at −0.90 eV.", "The remaining notes are on the crystal's structure and ground state.", "Learned potentials relaxed some other structures of this formula and put them higher, and DFT didn't calculate them, so one may still be lower."]}, "run_times": {"this_property": ["Our DFT code, r²SCAN+rVV10 single point with density of states (14 atoms, 135 k-points, 768-point k-mesh for the density of states): 73 s on 16 vCPUs (Intel Xeon)."]}}